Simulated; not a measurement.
{"formula": "NaScSiS4", "space_group": "P2_1/m", "property": "orbital make-up of the electronic states", "method": {"name": "r²SCAN, with Löwdin's projections of the states", "program": "our DFT code", "known_error": "In our tests on 61 crystals, our DFT code and VASP agreed within 0.05 eV on a centre and 1 point on a share nine times in ten, but another choice of orbitals often changes a share by 10 to 60% of itself, and typically moves a centre by 0.1 eV, or by 0.3 for an early metal's d and 0.7 for a metal's p."}, "notes": ["Our DFT code projects the states on free atoms' orbitals, made orthogonal by Löwdin's method, and our own script averages over energy, so counts and shares are approximate.", "A shell's centre is the mean energy of the middle 80% of its filled states, over all its element's atoms, and its marks are the means around their 10% and 90% points. Its count includes its share of the bonds, so a formally empty shell has one too.", "Energies are from the valence-band top, and states are counted down to −17 eV. A shell may have gaps between its marks, so its centre is a mean and needn't be a level. Weight in a distant band can pull a mark far out, and the centre too.", "The shares of the highest filled and the lowest empty state are means over any states that are degenerate with them. Those within 0.3 eV can differ, since a flatter band nearby can outweigh that state.", "The rest of the states lies in shells that aren't named, such as most elements' outer s, or in no orbital, as between the atoms. Most metals' empty p shells aren't projected on, so their neighbours' counts and shares take in part of that weight.", "The d shell of Sc is wide enough to take in part of the neighbours' states, so its weight in the filled states can be too high.", "The remaining notes are on the crystal's structure and ground state.", "The gap in r²SCAN is typically 20 to 30% too narrow, by our tests."], "values": {"filled_shells": {"Sc 3d": {"electrons_per_atom": 1.5, "centre_eV": null, "lower_mark_eV": null, "upper_mark_eV": -1.0}, "Si 3p": {"electrons_per_atom": 2.2, "centre_eV": null, "lower_mark_eV": null, "upper_mark_eV": -3.1}, "S 3p": {"electrons_per_atom": 4.8, "centre_eV": -2.34, "lower_mark_eV": -4.9, "upper_mark_eV": -0.7}}, "shares_within_0.3_eV_of_the_valence_band_top_percent": {"S 3p": 96, "Sc 3d": 2, "Si 3p": 1, "the rest": 2}, "shares_within_0.3_eV_of_the_conduction_band_bottom_percent": {"Sc 3d": 78, "S 3p": 7, "Si 3p": 2, "the rest": 12}, "shares_of_the_highest_filled_state_percent": {"S 3p": 95, "Sc 3d": 3, "the rest": 1}, "shares_of_the_lowest_empty_state_percent": {"Sc 3d": 78, "S 3p": 9, "Si 3p": 1, "the rest": 12}}, "structure": {"cell": {"a": 6.165, "b": 6.577, "c": 7.724, "beta": 106.34}, "sites": [["Na", "2e", 0.2388, 0.25, 0.0571], ["Sc", "2e", 0.2186, 0.25, 0.5515], ["Si", "2e", 0.7541, 0.25, 0.6738], ["S", "2e", 0.5472, 0.25, 0.8452], ["S", "2e", 0.5471, 0.25, 0.4077], ["S", "4f", 0.0098, 0.504, 0.2818]], "relaxed_in": "r²SCAN", "starting_structure": "a calculated one from the Alexandria database"}, "ground_state": {"method": "r²SCAN", "program": "our DFT code", "energy_above_hull_meV_per_atom": 53, "magnetic_order": "none"}, "notes_on_the_results": {"notes": ["Part of Sc 3d lies far down, among the s bands, which pull its lower mark down to −9.0 eV, and can pull its centre too, which comes out at −2.54 eV, so neither is given as a value.", "Part of Si 3p lies far down, among the s bands, which pull its lower mark down to −12.5 eV, and can pull its centre too, which comes out at −7.08 eV, so neither is given as a value."]}, "run_times": {"this_property": ["Our DFT code, r²SCAN single point with density of states (14 atoms, 80 k-points, 720-point k-mesh for the density of states): 16 s on 16 vCPUs (AMD EPYC)."]}}